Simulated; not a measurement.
{"formula": "Mg2MnTaO6", "space_group": "P1", "property": "magnetic ground state among collinear orders", "method": {"name": "r²SCAN+U (U = 1.7 eV on Mn)", "program": "dft", "known_error": "On oxides and halides with a U in our tests, it told rightly whether a magnet has a net moment or is an antiferromagnet in 158 of 184, missed measured ordered moments by 0.3 μB on average, and gave an order to 10 of 11 that really have none. Its competing phases and elements may have used one too. Put on one zero, their energies agreed within 0.13 meV per atom in nine of ten, but about one magnetic run in fifty ended in another state."}, "notes": ["The moments are spins alone, and a site's is that within a sphere whose radius is about 0.4 of its atom's shortest bond.", "A label such as O6 counts that element's sites, in the structure's order.", "The values with spin–orbit coupling rest on a further run, with no atom moved and the spins started along c. All the others leave it out.", "In our tests on oxides, the gap in r²SCAN with a U missed measured ones by 0.5 eV on average, and was about as often too wide as too narrow."], "caution": "Some of these results are doubtful; see the notes after them.", "structure": {"cell": {"a": 5.047, "b": 5.168, "c": 5.405, "alpha": 62.71, "beta": 89.7, "gamma": 61.67}, "sites": [["Mg", "1a", 0, 0, 0], ["Mg", "1a", 0.4957, 0.9979, 0.507], ["Mn", "1a", 0.2809, 0.429, 0.8741], ["Ta", "1a", 0.7842, 0.4231, 0.3769], ["O", "1a", 0.073, 0.2521, 0.1678], ["O", "1a", 0.1808, 0.2471, 0.6768], ["O", "1a", 0.4099, 0.5234, 0.1594], ["O", "1a", 0.5608, 0.526, 0.669], ["O", "1a", 0.7065, 0.8772, 0.2028], ["O", "1a", 0.8854, 0.9477, 0.6644]], "relaxed_in": "r²SCAN+U (U = 1.7 eV on Mn)", "starting_structure": "a calculated one from the Alexandria database"}, "values": {"magnetic_order": "ferromagnetic", "kind_of_order_is_decided_in_this_method": false, "net_moment_μB_per_formula_unit": 4.0, "magnetisation_T": 0.44, "site_moments_μB": {"Mn": 3.33, "O6": 0.05}, "with_spin_orbit": {"sizes_of_spin_moments_μB": {"Mn": 3.33}, "net_spin_moment_μB_per_formula_unit": 4.0}, "without_it_on_the_same_k_points": {"sizes_of_spin_moments_μB": {"Mn": 3.33}, "net_spin_moment_μB_per_formula_unit": 4.0}, "list_of_orders": [{"order": "spins opposed in none of the Mn–Mn pairs at 5.05 Å, all at 5.17 Å and all at 5.41 Å", "energy_meV_per_magnetic_atom": -0.2}, {"order": "spins opposed in none of the Mn–Mn pairs at 5.05 Å, half at 5.17 Å and half at 5.41 Å", "energy_meV_per_magnetic_atom": -0.1}, {"order": "parallel spins", "energy_meV_per_magnetic_atom": 0}, {"order": "spins opposed in none of the Mn–Mn pairs at 5.05 Å, all at 5.17 Å and none at 5.41 Å", "energy_meV_per_magnetic_atom": 0.3}, {"order": "spins opposed in all of the Mn–Mn pairs at 5.05 Å, none at 5.17 Å and none at 5.41 Å", "energy_meV_per_magnetic_atom": 1.0}]}, "ground_state": {"method": "r²SCAN+U", "program": "dft", "energy_above_hull_meV_per_atom": 44}, "notes_on_the_results": {"notes": ["By their coarse meshes of k-points, the list's energies can be several meV off.", "The magnetic order is undecided, since the lowest states are too close to rank with confidence. One of them has opposed spins and no net moment, and the values are for another.", "No state is clearly lower than this one, of those found from ten collinear starts. The list's distances and energies, per Mn, are from rougher runs with fewer k-points, on the structure relaxed from parallel spins. With the full k-points, and relaxed only where that promised a gain, the best other state lies 0.2 meV per Mn lower. That is so slight that parallel spins are shown by convention. The gap depends on the order: in r²SCAN+U and on the same k-points, another state, with opposed spins and no net moment, has a gap that is 0.42 eV wider. The list leaves out further states, from +1.2 up.", "The electrons with a U may settle in several states, and this is the lowest that a search found in this cell."]}}